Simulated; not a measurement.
{"formula": "Ag2SnF6", "space_group": "P2_1/c", "property": "effective masses", "method": {"name": "r²SCAN without spin–orbit coupling or phonons, as the bare bands' conductivity masses, averaged over each edge's carriers at 300 K", "program": "The DFT code and BoltzTraP2 26.3.1"}, "notes": ["A carrier's mass is the harmonic mean over directions.", "The distance to the next band is the least at one k-point, among the states within 0.1 eV of the edge.", "Spin–orbit coupling on its heavy atoms can change the masses markedly.", "Coordinates of k are in the reciprocal axes of the conventional cell.", "The remaining notes are on the crystal's structure and ground state.", "r²SCAN puts Cu's and Ag's filled d levels too high, so such a compound's gap is typically 1 to 2 eV too narrow, and can close."], "caution": "Some of these results are doubtful; see the notes after them.", "structure": {"cell": {"a": 5.935, "b": 5.987, "c": 9.615, "beta": 119.24}, "sites": [["Ag", "4e", 0.3228, 0.0716, 0.7737], ["Sn", "2a", 0, 0, 0], ["F", "4e", 0.0396, 0.0976, 0.2067], ["F", "4e", 0.2439, 0.7498, 0.6053], ["F", "4e", 0.3043, 0.1837, 0.0414]], "relaxed_in": "r²SCAN", "starting_structure": "a calculated one from the Alexandria database"}, "values": {"electron_mass_mₑ": 0.55, "electron_masses_by_direction_mₑ": {"at 4° from the normal to the bc plane": 0.52, "along b": 0.56, "at 4° from c": 0.57}, "electron_density_of_states_mass_mₑ": 0.54, "effective_density_of_conduction_states_at_300_K_per_cm3": 1e+19, "conduction_bottom_at": "Γ", "distance_to_the_next_conduction_band_eV": 2.05, "hole_mass_mₑ": 8.4, "hole_masses_by_direction_mₑ": {"along b": 5.0, "at 6° from the normal to the bc plane": 7.6, "at 6° from c": 40}, "hole_density_of_states_mass_mₑ": 8.0, "effective_density_of_valence_states_at_300_K_per_cm3": 5.7e+20, "valence_top_at": "zone-boundary point k = (0.5, 0, 0)", "distance_to_the_next_valence_band_eV": 0.0}, "ground_state": {"method": "r²SCAN", "program": "dft", "energy_above_hull_meV_per_atom": 23, "magnetic_order": "none"}, "notes_on_the_results": {"notes": ["The gap of these bands, 2.04 eV, is well under HSE06's with spin–orbit coupling, 3.46, so their edges may be other states than the real ones, or have other shapes.", "The remaining notes are on the crystal's structure and ground state.", "The crystal lies 23 meV per atom above another structure of this formula, one from our own calculations in space group C2/m."], "on_the_method": {"known_error": "We have no test on bands as narrow as its holes', whose masses depend strongly on the functional, and whose real carriers often hop as small polarons."}}, "run_times": {"this_property": ["r²SCAN single point with band energies, 5 runs (18 atoms, 36 k-points): from 8 s (bands at 55 k-points) to 29 s (bands at 320 k-points) on 16 vCPUs, summing to 90 s.", "BoltzTraP2, band interpolation and Boltzmann transport (18 atoms, 9 bands, 459 irreducible k-points): 9 s on 4 vCPUs (AMD EPYC).", "Together these used 25 vCPU-minutes."]}}